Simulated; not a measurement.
{"formula": "Ba2TaN3", "space_group": "C2/c", "property": "vacancy", "of": {"defect": "Ba vacancy", "site": ["Ba", "8f", 0.2495, 0.1977, 0.859], "charge": 0}, "method": {"name": "r²SCAN supercell, relaxed in a fixed cell", "program": "dft", "known_error": "In 25 pure metals the vacancy's energy was 0.3 eV from the measured one on average and up to 1.1 eV off, and five vacancies other than O's in compounds with a gap were 0.2 to 1.1 eV too low; no alloy or metallic compound was checked, and of magnetic compounds only two oxides, whose O vacancies were 0.3 and 0.9 eV too high."}, "notes": ["It is in a supercell of 72 atoms that repeats every 11.0 Å.", "In the compound the chemical potential of Ba is at most its element's, and wherever it is lower, the vacancy costs less by as much.", "Only the neutral defect was calculated, though in a crystal with a gap a charged one may cost less.", "An element's sites are numbered in the order in which the structure lists them.", "The values leave out spin–orbit coupling.", "The remaining notes are on the crystal's structure and ground state.", "One of its competing phases is an azide, and r²SCAN makes azides too stable beside N₂. So an azide can seem stable though the real one would release energy by giving off N₂.", "The gap in r²SCAN is typically 20 to 30% too narrow, by our tests."], "caution": "Some of these results are doubtful; see the notes after them.", "values": {"formation_energy_with_its_atom_put_in_its_element_eV": 5.56, "the_same_with_no_atom_moved_eV": 6.69, "element_as": "bcc Ba (space group Im-3m)", "change_of_net_moment_muB": 2.0}, "structure": {"cell": {"a": 6.171, "b": 11.853, "c": 13.303, "beta": 91.19}, "sites": [["Ba", "8f", 0.2435, 0.1141, 0.4238], ["Ba", "8f", 0.2495, 0.1977, 0.859], ["Ta", "8f", 0.2403, 0.4972, 0.3336], ["N", "4e", 0, 0.0072, 0.25], ["N", "4e", 0, 0.5599, 0.25], ["N", "8f", 0.1911, 0.3428, 0.3713], ["N", "8f", 0.2255, 0.0903, 0.0503]], "relaxed_in": "r²SCAN", "starting_structure": "a calculated one from the Materials Project"}, "ground_state": {"method": "r²SCAN", "program": "dft", "energy_above_hull_meV_per_atom": 0, "magnetic_order": "none"}, "notes_on_the_results": {"notes": ["Of the sites that DFT relaxed, the cheapest is Ba2.", "Relaxing moves the nearest atoms: 5 N by 0.04 to 0.61 Å outwards. The only distance that shortens by 0.4 Å or more, to under 3.6 Å, is Ba–N, from 3.49 to 2.78 Å.", "The crystal's gap in r²SCAN is 2.38 eV, and the vacancy leaves 2.0 empty states about 0.2 eV above the valence band.", "Many real oxides, nitrides and halides trap a hole on one or two anions beside a cation's vacancy, and a functional without exact exchange tends to spread it. So such a vacancy's empty levels may lie much deeper in the gap, and nothing here shows that it is a shallow acceptor.", "One Ba lies 8.1 Å away, about as far as the supercell reaches, yet its bond to one N, which is 5.3 Å from the defect, goes from 2.85 to 2.97 Å. So the distortion may be that of the defect and its copies together, and a lone one's may differ. A learned potential (PET-OMat) gave DFT its first guesses, and found no other low minimum by pushing the atoms around this vacancy. From the undistorted crystal, DFT reached the same energy. Eight further starting structures for DFT had a new bond between two of the vacancy's anions. Those gave no clearly lower form. Also relaxed: Ba2 from a starting structure with bonded anions, 0.38 eV higher (its largest move is N's 1.76 Å, its shortest new contact is N–N at 1.37 Å and its highest filled level lies about 0.8 eV above the valence band); Ba1 from a pushed guess, 0.46 eV higher (its largest move is N's 1.82 Å, its shortest new contact is N–N at 1.39 Å and its highest filled level lies about 0.6 eV above the valence band); Ba1 from its first guess, 0.51 eV higher (its largest move is Ba's 0.54 Å and its shortest new contact is Ba–N at 2.89 Å); Ba2 from a starting structure with bonded anions, 0.88 eV higher; Ba1 from a starting structure with bonded anions, 1.30 eV higher; Ba2 from a starting structure with bonded anions, 1.78 eV higher."]}, "run_times": {"this_property": ["The learned potential PET-OMat, relaxations of a supercell with a vacancy (71 atoms, 2 defect positions): 1.9 min on 16 vCPUs (AMD EPYC).", "r²SCAN relaxation in a fixed cell, 22 runs (6 k-points): from 40 s (71 atoms, 6 steps) to 3.6 min (71 atoms, spin-polarised, 12 steps) on 16 vCPUs (AMD EPYC), summing to 33 min.", "r²SCAN single point, 43 runs (71 atoms): from 25 s (6 k-points) to 1.8 min (16 k-points, spin-polarised) on 16 vCPUs (AMD EPYC), summing to 37 min.", "r²SCAN single point, 2 runs (24 atoms): 22 s (18 k-points) and 40 s (48 k-points) on 4 vCPUs (Intel Xeon).", "Together these used 19 vCPU-hours.", "Its runs, timed or not, include those on the perfect crystal, but not any shared ones behind its element's energy."]}}